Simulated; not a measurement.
{"formula": "Ag2GeSiS4", "space_group": "Pmn2_1", "property": "effective masses", "method": {"name": "r²SCAN without spin–orbit coupling or phonons, as the bare bands' conductivity masses, averaged over each edge's carriers at 300 K", "program": "The DFT code and BoltzTraP2 26.3.1", "known_error": "In our tests against HSE06 with spin–orbit coupling, r²SCAN's mean masses were 8% off for the electrons of 12 semiconductors and 13% off for the holes of nine, which were mostly too light."}, "notes": ["A carrier's mass is the harmonic mean over directions.", "The distance to the next band is the least at one k-point, among the states within 0.1 eV of the edge.", "Coordinates of k are in the reciprocal axes of the conventional cell.", "The remaining notes are on the crystal's structure and ground state.", "r²SCAN puts Cu's and Ag's filled d levels too high, so such a compound's gap is typically 0.6 to 1.1 eV too narrow, and can close."], "structure": {"cell": {"a": 8.786, "b": 6.511, "c": 6.09}, "sites": [["Ag", "4b", 0.2518, 0.1948, 0], ["Ge", "2a", 0, 0.2856, 0.4673], ["Si", "2a", 0, 0.6555, 0.9978], ["S", "2a", 0, 0.3481, 0.8667], ["S", "2a", 0, 0.6392, 0.3556], ["S", "4b", 0.2039, 0.8063, 0.9109]], "relaxed_in": "r²SCAN", "starting_structure": "a calculated one from the Alexandria database"}, "values": {"electron_mass_mₑ": 0.7, "electron_masses_by_direction_mₑ": {"along c": 0.41, "along a": 0.69, "along b": 2.7}, "electron_density_of_states_mass_mₑ": 1.4, "effective_density_of_conduction_states_at_300_K_per_cm3": 4.2e+19, "conduction_bottom_at": "near k = (0, 0.5, 0.4)", "distance_to_the_next_conduction_band_eV": 0.05, "hole_mass_mₑ": 0.69, "hole_masses_by_direction_mₑ": {"along a": 0.35, "along b": 0.85, "along c": 3.6}, "hole_density_of_states_mass_mₑ": 2.0, "effective_density_of_valence_states_at_300_K_per_cm3": 6.9e+19, "valence_top_at": "near k = (0.46, 0.5, 0.01)", "distance_to_the_next_valence_band_eV": 0.0}, "ground_state": {"method": "r²SCAN", "program": "dft", "energy_above_hull_meV_per_atom": 40, "magnetic_order": "none"}, "run_times": {"this_property": ["r²SCAN single point with band energies, 6 runs (16 atoms, 36 k-points): from 9 s (bands at 36 k-points) to 43 s (bands at 320 k-points) on 16 vCPUs (AMD EPYC), summing to 3.1 min.", "r²SCAN single point with band energies (16 atoms, 36 k-points, bands at 2 k-points): 18 s on 4 vCPUs (AMD EPYC).", "BoltzTraP2, band interpolation and Boltzmann transport (16 atoms, 6 bands, 702 irreducible k-points): 13 s on 4 vCPUs (AMD EPYC).", "Together these used 52 vCPU-minutes."]}}